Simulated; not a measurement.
{"material": "amorphous Ge₃₆As₂₀Se₂₅Te₁₉", "nominal_atomic_percent": {"As": 20.0, "Ge": 36.0, "Se": 25.0, "Te": 19.0}, "how_its_cells_were_made": "A learned potential (a NEP) cooled 6 melts of about 100 atoms (starting temperature 1200 K) at 0.7 K/ps, under 0.3 GPa, and another, PET-MAD, annealed them. VASP, in r²SCAN+rVV10 without spin, then relaxed each glass's atoms and volume at 0 K. The melts were cooled under a load, which was chosen to bring six trial glasses near their measured densities. So fast a quench leaves more disorder than a real glass has, and the composition may really crystallise or unmix.", "cell": "Number 3 of 6. One cell's values scatter about the glass's.", "atoms_in_the_cell": {"As": 20, "Ge": 36, "Se": 25, "Te": 19}, "structure": {"method": "A learned potential's quench, last relaxed in r²SCAN+rVV10 by our DFT code.", "cubic_cell_side_angstrom": 14.216, "positions_angstrom": {"As": [[6.12, 5.0, 11.91], [2.72, 12.83, 4.32], [1.0, 9.79, 11.42], [2.78, 7.13, 2.01], [4.63, 3.98, 4.13], [12.26, 5.66, 0.9], [6.17, 1.92, 8.86], [1.37, 8.35, 7.89], [11.46, 0.25, 3.99], [13.44, 13.88, 7.12], [2.96, 2.16, 4.0], [1.8, 10.78, 7.52], [5.35, 3.69, 1.81], [4.48, 0.37, 4.76], [3.08, 10.14, 12.8], [13.31, 8.45, 8.81], [2.55, 8.55, 10.06], [3.24, 3.12, 0.69], [4.98, 13.32, 11.91], [1.03, 0.08, 3.09]], "Ge": [[0.49, 8.08, 2.49], [7.17, 7.73, 8.8], [5.75, 10.9, 5.24], [1.98, 5.24, 0.68], [10.02, 10.84, 13.89], [13.68, 0.81, 4.92], [6.0, 13.84, 9.79], [12.13, 4.92, 9.4], [11.47, 12.91, 5.97], [1.89, 2.7, 6.15], [11.66, 12.66, 0.19], [0.83, 10.93, 1.38], [9.98, 6.89, 6.03], [8.07, 11.47, 11.62], [12.38, 1.57, 1.34], [12.04, 10.61, 8.21], [10.35, 8.78, 2.67], [11.88, 4.58, 12.89], [4.48, 3.32, 12.8], [3.5, 7.27, 12.03], [4.15, 12.15, 2.32], [4.51, 11.11, 11.06], [2.53, 14.08, 11.41], [3.77, 2.43, 8.95], [6.88, 2.87, 10.99], [8.32, 10.77, 5.52], [10.2, 1.94, 5.21], [8.19, 6.06, 0.94], [9.63, 4.93, 9.5], [11.06, 3.69, 1.9], [12.29, 1.33, 8.44], [2.74, 12.03, 0.23], [13.69, 0.29, 11.48], [4.03, 10.73, 8.64], [8.1, 4.14, 4.04], [9.29, 4.69, 12.77]], "Se": [[6.54, 9.77, 10.95], [14.12, 9.0, 0.35], [10.39, 8.59, 0.3], [6.3, 1.76, 13.03], [9.3, 2.87, 10.85], [13.9, 3.13, 5.4], [10.75, 4.17, 4.33], [12.55, 10.79, 5.8], [5.7, 5.97, 1.14], [1.46, 10.02, 3.52], [2.15, 0.03, 13.88], [5.28, 12.7, 7.82], [8.63, 3.63, 1.56], [11.6, 0.01, 10.26], [7.77, 11.71, 13.96], [2.8, 2.46, 11.19], [14.19, 4.6, 1.9], [1.54, 5.88, 12.67], [13.65, 3.08, 9.35], [12.83, 6.15, 11.29], [13.36, 12.44, 12.8], [10.26, 10.58, 11.51], [10.24, 2.19, 7.58], [7.9, 1.79, 4.82], [8.27, 13.45, 10.35]], "Te": [[2.24, 0.66, 7.78], [9.04, 12.9, 6.86], [12.43, 7.59, 3.83], [4.92, 6.04, 9.87], [9.7, 11.21, 3.25], [12.58, 6.42, 7.31], [5.47, 9.95, 2.76], [13.49, 2.48, 13.2], [13.14, 12.39, 2.45], [5.12, 8.87, 7.01], [2.99, 4.56, 7.66], [5.78, 14.18, 2.48], [9.09, 6.9, 11.1], [8.08, 5.29, 7.4], [9.4, 9.17, 7.41], [10.18, 0.49, 0.27], [8.31, 7.36, 3.44], [0.45, 11.67, 9.57], [3.13, 6.11, 4.38]]}}, "density": {"method": "The volume that VASP's r²SCAN+rVV10 gave after the learned potential's quench.", "known_error": "It was about 4% under the measured density in 32 chalcogenide glasses and films.", "g_per_cm3": 4.92}, "thermal_conductivity": {"method": "Calculated by the harmonic theory of Allen and Feldman, in r²SCAN+rVV10 without spin, by our plane-wave PAW DFT code. That relaxed the cell's atoms again at its volume, to 0.003 eV/Å, and found its force constants by perturbation theory, at 300 eV and Γ. They were interpolated to 4×4×4 wavevectors, with the long-ranged forces of the Born charges. A mode's diffusivity sums its couplings to the others by the heat flux, and we gave that sum's delta function a Gaussian's standard deviation of 0.4 meV, which is four spacings of the lower half of the modes. The modes have Bose–Einstein statistics, and the structure is frozen at every temperature. Anharmonicity, the long free paths of sound waves, any electrons' heat and a film's interfaces are left out.", "known_error": "It usually reads low, and it failed its check on changes. For about 35 chalcogenide glasses and films at room temperature, it gave a median of about 0.75 of the measured value, and 0.6 to 1.15 for eight in ten. Most bulk selenides read about 0.7, as did Ge₂Sb₂Te₅, the best-measured film, while one laboratory's films and two Te-rich glasses mostly read high. It followed the changes among bulk Ge–Ga–Se glasses, but among like tellurides it did worse than assuming none. Other temperatures are unchecked, and many such glasses soften or crystallise below 600 K.", "at_300_k_w_per_m_k": 0.164, "along_x_y_and_z_at_300_k_w_per_m_k": [0.17, 0.162, 0.16], "by_temperature_w_per_m_k": {"100 K": 0.149, "150 K": 0.157, "200 K": 0.161, "250 K": 0.163, "300 K": 0.164, "400 K": 0.165, "500 K": 0.165, "600 K": 0.166}}, "dielectric_response": {"method": "Perturbation theory in r²SCAN+rVV10 by our DFT code, on one shifted k-point, with the ions' part from the harmonic modes at Γ. One soft mode can dominate that part in a cell.", "known_error": "These weren't checked against measurements, and defect levels in a quenched cell's gap can inflate them. In 99 chalcogenide cells the electronic constant was a median 6% above that of a method in VASP, and the static one 9%. In this cell, the program warned that the k-points may be too few for this response.", "electronic_dielectric_constant": 13.5, "static_dielectric_constant": 22.2, "mean_born_charges_e": {"As": -0.1, "Ge": 2.06, "Se": -1.84, "Te": -1.38}}, "run_times": ["r²SCAN+rVV10 relaxation, perturbation theory with a field and Allen–Feldman sums in our DFT code (100 atoms): 1,040 s on 16 vCPUs (AMD EPYC)."]}